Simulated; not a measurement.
{"series": "A free film of a compound in the phase polar orthorhombic (Pca2₁) with (010) faces, 5 layers of cations thick, at its crystal's own lattice, bare", "what_changes": "the compound", "about": "These values are gathered from the members' own records, and the series may have further members that aren't given here. A pair of members is compared in the methods that have both. The methods disagree on it if two put it in opposite orders, each by more than any stated margin, and it's otherwise too close to tell if one is within that margin. Signs are counted likewise. A percentage is null where the mean size is within the margin. Agreement between methods doesn't show that they're right.", "quantities": [{"quantity": "the mean surface energy of its two faces, in J/m²", "methods_and_checks": ["Single points, in VASP unless another code is named, on r²SCAN+rVV10 structures that the learned potential PET-MAD searched, at 0 K with static nuclei. One-shot HSE06 is HSE06's energy and levels on r²SCAN+rVV10's orbitals, without self-consistency. r²SCAN+rVV10's bare surface energies, as means over Wulff shapes, against 17 measured on oxides, nearly all by calorimetry on powders: 28% off on average (our mark is 25%), and 7 are too large in size; the changes between them are 79% off (mark 50%), and 37 of 49 go the right way. This missed our marks. The measurements disagree too: monoclinic ZrO2 has 3.45 J/m² by its heat of solution (Radha et al., 2009), and 1.93 by that of adsorbing water (Drazin and Castro, 2015). r²SCAN+rVV10's shifts of the outer atoms, against 18 from diffraction on TiO2, Al2O3, MgO and ZnO: 64% off on average (our mark is 40%), and 12 are too large in size; 16 of 18 have the right sign. This missed our marks. A search with twice the effort, from another seed, found a lower form, by over 0.02 J/m², in 0 of 40 bare films that keep their phase. The largest gain was 0.00 J/m², or 0% of their mean surface energy. The records give the forms so found, but a film with no such start may have missed as much."], "members": [{"member": "HfO2", "note": "A film that we count as having left this phase is 0.50 J/m² lower in r²SCAN+rVV10. Any faces with which it leaves its phase are passed over, so its faces needn't be those that it has at other thicknesses. Its cut leaves two unlike faces.", "r²SCAN+rVV10": 2.403, "r²SCAN": 2.125, "PBEsol": 2.001, "LDA": 2.28, "one-shot HSE06": 1.97, "HSE06": 1.963}, {"member": "ZrO2", "note": "A film that we count as having left this phase is 0.42 J/m² lower in r²SCAN+rVV10. It narrowly fails our marks itself, but is counted as keeping its phase, since it has a thicker film's faces. Any faces with which it leaves its phase are passed over, so its faces needn't be those that it has at other thicknesses. Its cut leaves two unlike faces.", "r²SCAN+rVV10": 2.143, "r²SCAN": 1.886, "PBEsol": 1.788, "LDA": 2.072, "one-shot HSE06": 1.77, "HSE06": 1.768}, {"member": "Hf0.5Zr0.5O2", "note": "A film that we count as having left this phase is 0.43 J/m² lower in r²SCAN+rVV10. It narrowly fails our marks itself, but is counted as keeping its phase, since it has a thicker film's faces. Any faces with which it leaves its phase are passed over, so its faces needn't be those that it has at other thicknesses. Its cut leaves two unlike faces.", "r²SCAN+rVV10": 2.244, "r²SCAN": 1.977, "PBEsol": 1.868, "LDA": 2.152, "one-shot HSE06": 1.843, "HSE06": 1.839}], "agreement": {"margin": 0.02, "all methods": {"on_each_member's_sign": {"agree": 3, "disagree": 0}, "on_each_pair's_order": {"agree": 3, "disagree": 0}}, "r²SCAN against r²SCAN+rVV10": {"on_each_member's_sign": {"agree": 3, "disagree": 0}, "on_each_pair's_order": {"agree": 3, "disagree": 0}, "mean_difference": -0.267, "mean_absolute_difference_as_percent_of_the_mean_size": 11.8, "mean_absolute_difference_in_changes_between_members_as_percent_of_their_mean_size": 8.1}, "PBEsol against r²SCAN+rVV10": {"on_each_member's_sign": {"agree": 3, "disagree": 0}, "on_each_pair's_order": {"agree": 3, "disagree": 0}, "mean_difference": -0.378, "mean_absolute_difference_as_percent_of_the_mean_size": 16.7, "mean_absolute_difference_in_changes_between_members_as_percent_of_their_mean_size": 18.1}, "LDA against r²SCAN+rVV10": {"on_each_member's_sign": {"agree": 3, "disagree": 0}, "on_each_pair's_order": {"agree": 3, "disagree": 0}, "mean_difference": -0.0953, "mean_absolute_difference_as_percent_of_the_mean_size": 4.2, "mean_absolute_difference_in_changes_between_members_as_percent_of_their_mean_size": 20.0}, "one-shot HSE06 against r²SCAN+rVV10": {"on_each_member's_sign": {"agree": 3, "disagree": 0}, "on_each_pair's_order": {"agree": 3, "disagree": 0}, "mean_difference": -0.402, "mean_absolute_difference_as_percent_of_the_mean_size": 17.8, "mean_absolute_difference_in_changes_between_members_as_percent_of_their_mean_size": 23.1}, "HSE06 against r²SCAN+rVV10": {"on_each_member's_sign": {"agree": 3, "disagree": 0}, "on_each_pair's_order": {"agree": 3, "disagree": 0}, "mean_difference": -0.407, "mean_absolute_difference_as_percent_of_the_mean_size": 18.0, "mean_absolute_difference_in_changes_between_members_as_percent_of_their_mean_size": 25.0}}}, {"quantity": "the film's energy over the compound's usual crystal, in meV per cation", "methods_and_checks": ["Single points, in VASP unless another code is named, on r²SCAN+rVV10 structures that the learned potential PET-MAD searched, at 0 K with static nuclei. One-shot HSE06 is HSE06's energy and levels on r²SCAN+rVV10's orbitals, without self-consistency. r²SCAN+rVV10's bare surface energies, as means over Wulff shapes, against 17 measured on oxides, nearly all by calorimetry on powders: 28% off on average (our mark is 25%), and 7 are too large in size; the changes between them are 79% off (mark 50%), and 37 of 49 go the right way. This missed our marks. The measurements disagree too: monoclinic ZrO2 has 3.45 J/m² by its heat of solution (Radha et al., 2009), and 1.93 by that of adsorbing water (Drazin and Castro, 2015). r²SCAN+rVV10's shifts of the outer atoms, against 18 from diffraction on TiO2, Al2O3, MgO and ZnO: 64% off on average (our mark is 40%), and 12 are too large in size; 16 of 18 have the right sign. This missed our marks. A search with twice the effort, from another seed, found a lower form, by over 0.02 J/m², in 0 of 40 bare films that keep their phase. The largest gain was 0.00 J/m², or 0% of their mean surface energy. The records give the forms so found, but a film with no such start may have missed as much."], "members": [{"member": "HfO2", "note": "A film that we count as having left this phase is 0.50 J/m² lower in r²SCAN+rVV10. Any faces with which it leaves its phase are passed over, so its faces needn't be those that it has at other thicknesses. Its cut leaves two unlike faces.", "r²SCAN+rVV10": 834.4, "r²SCAN": 760.0, "PBEsol": 717.4, "LDA": 797.8, "one-shot HSE06": 719.2, "HSE06": 717.6}, {"member": "ZrO2", "note": "A film that we count as having left this phase is 0.42 J/m² lower in r²SCAN+rVV10. It narrowly fails our marks itself, but is counted as keeping its phase, since it has a thicker film's faces. Any faces with which it leaves its phase are passed over, so its faces needn't be those that it has at other thicknesses. Its cut leaves two unlike faces.", "r²SCAN+rVV10": 752.0, "r²SCAN": 681.4, "PBEsol": 650.8, "LDA": 733.6, "one-shot HSE06": 654.9, "HSE06": 654.5}, {"member": "Hf0.5Zr0.5O2", "note": "A film that we count as having left this phase is 0.43 J/m² lower in r²SCAN+rVV10. It narrowly fails our marks itself, but is counted as keeping its phase, since it has a thicker film's faces. Any faces with which it leaves its phase are passed over, so its faces needn't be those that it has at other thicknesses. Its cut leaves two unlike faces.", "r²SCAN+rVV10": 782.7, "r²SCAN": 710.2, "PBEsol": 674.6, "LDA": 756.7, "one-shot HSE06": 677.1, "HSE06": 676.4}], "agreement": {"margin": 3.0, "all methods": {"on_each_member's_sign": {"agree": 3, "disagree": 0}, "on_each_pair's_order": {"agree": 3, "disagree": 0}}, "r²SCAN against r²SCAN+rVV10": {"on_each_member's_sign": {"agree": 3, "disagree": 0}, "on_each_pair's_order": {"agree": 3, "disagree": 0}, "mean_difference": -72.5, "mean_absolute_difference_as_percent_of_the_mean_size": 9.2, "mean_absolute_difference_in_changes_between_members_as_percent_of_their_mean_size": 4.6}, "PBEsol against r²SCAN+rVV10": {"on_each_member's_sign": {"agree": 3, "disagree": 0}, "on_each_pair's_order": {"agree": 3, "disagree": 0}, "mean_difference": -109.0, "mean_absolute_difference_as_percent_of_the_mean_size": 13.8, "mean_absolute_difference_in_changes_between_members_as_percent_of_their_mean_size": 19.2}, "LDA against r²SCAN+rVV10": {"on_each_member's_sign": {"agree": 3, "disagree": 0}, "on_each_pair's_order": {"agree": 3, "disagree": 0}, "mean_difference": -27.0, "mean_absolute_difference_as_percent_of_the_mean_size": 3.4, "mean_absolute_difference_in_changes_between_members_as_percent_of_their_mean_size": 22.1}, "one-shot HSE06 against r²SCAN+rVV10": {"on_each_member's_sign": {"agree": 3, "disagree": 0}, "on_each_pair's_order": {"agree": 3, "disagree": 0}, "mean_difference": -106.0, "mean_absolute_difference_as_percent_of_the_mean_size": 13.4, "mean_absolute_difference_in_changes_between_members_as_percent_of_their_mean_size": 22.0}, "HSE06 against r²SCAN+rVV10": {"on_each_member's_sign": {"agree": 3, "disagree": 0}, "on_each_pair's_order": {"agree": 3, "disagree": 0}, "mean_difference": -107.0, "mean_absolute_difference_as_percent_of_the_mean_size": 13.5, "mean_absolute_difference_in_changes_between_members_as_percent_of_their_mean_size": 23.4}}}, {"quantity": "the film's gap, in eV", "methods_and_checks": ["Single points, in VASP unless another code is named, on r²SCAN+rVV10 structures that the learned potential PET-MAD searched, at 0 K with static nuclei. One-shot HSE06 is HSE06's energy and levels on r²SCAN+rVV10's orbitals, without self-consistency. The crystals' ionisation energies in HSE06, one-shot or self-consistent, against 9 from photoemission on oxides and GaN: 7% off on average (our mark is 10%), and 3 are too large in size; the changes between them are 71% off (mark 50%), and 24 of 27 go the right way. This missed our marks. A search with twice the effort, from another seed, found a lower form, by over 0.02 J/m², in 0 of 40 bare films that keep their phase. The largest gain was 0.00 J/m², or 0% of their mean surface energy. The records give the forms so found, but a film with no such start may have missed as much. One-shot gaps are wider than self-consistent ones by 10% in TiO2, 32% in CeO2, and within 5% of them in our other compounds that had both."], "members": [{"member": "HfO2", "note": "A film that we count as having left this phase is 0.50 J/m² lower in r²SCAN+rVV10. Any faces with which it leaves its phase are passed over, so its faces needn't be those that it has at other thicknesses. Its cut leaves two unlike faces.", "r²SCAN+rVV10": 4.05, "one-shot HSE06": 5.26, "HSE06": 5.15}, {"member": "ZrO2", "note": "A film that we count as having left this phase is 0.42 J/m² lower in r²SCAN+rVV10. It narrowly fails our marks itself, but is counted as keeping its phase, since it has a thicker film's faces. Any faces with which it leaves its phase are passed over, so its faces needn't be those that it has at other thicknesses. Its cut leaves two unlike faces.", "r²SCAN+rVV10": 3.83, "one-shot HSE06": 5.04, "HSE06": 4.92}, {"member": "Hf0.5Zr0.5O2", "note": "A film that we count as having left this phase is 0.43 J/m² lower in r²SCAN+rVV10. It narrowly fails our marks itself, but is counted as keeping its phase, since it has a thicker film's faces. Any faces with which it leaves its phase are passed over, so its faces needn't be those that it has at other thicknesses. Its cut leaves two unlike faces.", "r²SCAN+rVV10": 3.96, "one-shot HSE06": 5.18, "HSE06": 5.05}], "agreement": {"margin": 0.05, "all methods": {"on_each_member's_sign": {"agree": 3, "disagree": 0}, "on_each_pair's_order": {"agree": 3, "disagree": 0}}, "one-shot HSE06 against r²SCAN+rVV10": {"on_each_member's_sign": {"agree": 3, "disagree": 0}, "on_each_pair's_order": {"agree": 3, "disagree": 0}, "mean_difference": 1.21, "mean_absolute_difference_as_percent_of_the_mean_size": 30.7, "mean_absolute_difference_in_changes_between_members_as_percent_of_their_mean_size": 4.5}, "HSE06 against r²SCAN+rVV10": {"on_each_member's_sign": {"agree": 3, "disagree": 0}, "on_each_pair's_order": {"agree": 3, "disagree": 0}, "mean_difference": 1.09, "mean_absolute_difference_as_percent_of_the_mean_size": 27.7, "mean_absolute_difference_in_changes_between_members_as_percent_of_their_mean_size": 4.5}}}, {"quantity": "the crystal's ionisation energy through the film's faces, as their mean, in eV", "methods_and_checks": ["Single points, in VASP unless another code is named, on r²SCAN+rVV10 structures that the learned potential PET-MAD searched, at 0 K with static nuclei. One-shot HSE06 is HSE06's energy and levels on r²SCAN+rVV10's orbitals, without self-consistency. The crystals' ionisation energies in HSE06, one-shot or self-consistent, against 9 from photoemission on oxides and GaN: 7% off on average (our mark is 10%), and 3 are too large in size; the changes between them are 71% off (mark 50%), and 24 of 27 go the right way. This missed our marks. A search with twice the effort, from another seed, found a lower form, by over 0.02 J/m², in 0 of 40 bare films that keep their phase. The largest gain was 0.00 J/m², or 0% of their mean surface energy. The records give the forms so found, but a film with no such start may have missed as much. One-shot gaps are wider than self-consistent ones by 10% in TiO2, 32% in CeO2, and within 5% of them in our other compounds that had both."], "members": [{"member": "HfO2", "note": "A film that we count as having left this phase is 0.50 J/m² lower in r²SCAN+rVV10. Any faces with which it leaves its phase are passed over, so its faces needn't be those that it has at other thicknesses. Its cut leaves two unlike faces.", "r²SCAN+rVV10": 7.8, "one-shot HSE06": 8.56, "HSE06": 8.56}, {"member": "ZrO2", "note": "A film that we count as having left this phase is 0.42 J/m² lower in r²SCAN+rVV10. It narrowly fails our marks itself, but is counted as keeping its phase, since it has a thicker film's faces. Any faces with which it leaves its phase are passed over, so its faces needn't be those that it has at other thicknesses. Its cut leaves two unlike faces.", "r²SCAN+rVV10": 7.61, "one-shot HSE06": 8.36, "HSE06": 8.38}, {"member": "Hf0.5Zr0.5O2", "note": "A film that we count as having left this phase is 0.43 J/m² lower in r²SCAN+rVV10. It narrowly fails our marks itself, but is counted as keeping its phase, since it has a thicker film's faces. Any faces with which it leaves its phase are passed over, so its faces needn't be those that it has at other thicknesses. Its cut leaves two unlike faces.", "r²SCAN+rVV10": 7.7, "one-shot HSE06": 8.46, "HSE06": 8.46}], "agreement": {"margin": 0.05, "all methods": {"on_each_member's_sign": {"agree": 3, "disagree": 0}, "on_each_pair's_order": {"agree": 3, "disagree": 0}}, "one-shot HSE06 against r²SCAN+rVV10": {"on_each_member's_sign": {"agree": 3, "disagree": 0}, "on_each_pair's_order": {"agree": 3, "disagree": 0}, "mean_difference": 0.757, "mean_absolute_difference_as_percent_of_the_mean_size": 9.8, "mean_absolute_difference_in_changes_between_members_as_percent_of_their_mean_size": 5.3}, "HSE06 against r²SCAN+rVV10": {"on_each_member's_sign": {"agree": 3, "disagree": 0}, "on_each_pair's_order": {"agree": 3, "disagree": 0}, "mean_difference": 0.763, "mean_absolute_difference_as_percent_of_the_mean_size": 9.9, "mean_absolute_difference_in_changes_between_members_as_percent_of_their_mean_size": 5.3}}}, {"quantity": "the mean surface stress, in N/m", "methods_and_checks": ["Single points, in VASP unless another code is named, on r²SCAN+rVV10 structures that the learned potential PET-MAD searched, at 0 K with static nuclei. One-shot HSE06 is HSE06's energy and levels on r²SCAN+rVV10's orbitals, without self-consistency. It hasn't been checked against measurements. A search with twice the effort, from another seed, found a lower form, by over 0.02 J/m², in 0 of 40 bare films that keep their phase. The largest gain was 0.00 J/m², or 0% of their mean surface energy. The records give the forms so found, but a film with no such start may have missed as much."], "members": [{"member": "HfO2", "note": "A film that we count as having left this phase is 0.50 J/m² lower in r²SCAN+rVV10. Any faces with which it leaves its phase are passed over, so its faces needn't be those that it has at other thicknesses. Its cut leaves two unlike faces.", "r²SCAN+rVV10": 2.21}, {"member": "ZrO2", "note": "A film that we count as having left this phase is 0.42 J/m² lower in r²SCAN+rVV10. It narrowly fails our marks itself, but is counted as keeping its phase, since it has a thicker film's faces. Any faces with which it leaves its phase are passed over, so its faces needn't be those that it has at other thicknesses. Its cut leaves two unlike faces.", "r²SCAN+rVV10": 1.96}, {"member": "Hf0.5Zr0.5O2", "note": "A film that we count as having left this phase is 0.43 J/m² lower in r²SCAN+rVV10. It narrowly fails our marks itself, but is counted as keeping its phase, since it has a thicker film's faces. Any faces with which it leaves its phase are passed over, so its faces needn't be those that it has at other thicknesses. Its cut leaves two unlike faces.", "r²SCAN+rVV10": 2.06}]}, {"quantity": "the polar shift in the film's middle, as a percentage of the crystal's", "methods_and_checks": ["Single points, in VASP unless another code is named, on r²SCAN+rVV10 structures that the learned potential PET-MAD searched, at 0 K with static nuclei. One-shot HSE06 is HSE06's energy and levels on r²SCAN+rVV10's orbitals, without self-consistency. It hasn't been checked against measurements. A search with twice the effort, from another seed, found a lower form, by over 0.02 J/m², in 0 of 40 bare films that keep their phase. The largest gain was 0.00 J/m², or 0% of their mean surface energy. The records give the forms so found, but a film with no such start may have missed as much."], "members": [{"member": "HfO2", "note": "A film that we count as having left this phase is 0.50 J/m² lower in r²SCAN+rVV10. Any faces with which it leaves its phase are passed over, so its faces needn't be those that it has at other thicknesses. Its cut leaves two unlike faces.", "r²SCAN+rVV10": 72.0}, {"member": "ZrO2", "note": "A film that we count as having left this phase is 0.42 J/m² lower in r²SCAN+rVV10. It narrowly fails our marks itself, but is counted as keeping its phase, since it has a thicker film's faces. Any faces with which it leaves its phase are passed over, so its faces needn't be those that it has at other thicknesses. Its cut leaves two unlike faces.", "r²SCAN+rVV10": 76.0}, {"member": "Hf0.5Zr0.5O2", "note": "A film that we count as having left this phase is 0.43 J/m² lower in r²SCAN+rVV10. It narrowly fails our marks itself, but is counted as keeping its phase, since it has a thicker film's faces. Any faces with which it leaves its phase are passed over, so its faces needn't be those that it has at other thicknesses. Its cut leaves two unlike faces.", "r²SCAN+rVV10": 76.0}]}]}